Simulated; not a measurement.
{"formula": "BaS3", "space_group": "P-42_1m", "property": "point defect", "of": {"defect": "O on S's site", "site": ["S", "4e", 0.1797, 0.6797, 0.4775]}, "method": {"name": "r²SCAN+rVV10 supercell at one k-point, searched from several starting structures in PBEsol, corrected for its size, and set against HSE06's band edges", "program": "VASP 6.6.1, with our DFT code for the band edges and the permittivity, and pydefect 0.10.1 for the correction", "known_error": "This sort of defect wasn't checked systematically, but donors' levels deeper than 0.1 eV were 0.4 eV from measured ones on average, and anion vacancies' 0.6 eV, and localised holes were up to 0.8 eV too deep; formation energies were 0.5 eV off for Schottky and Frenkel pairs, nearly all in halides, and a like calculation of neutral oxygen vacancies was 0.8 eV off."}, "notes": ["Charges from +2 to −2 were calculated, in a supercell of 48 atoms whose images lie 9.7 Å apart. There, at one mean-value k-point, away from Γ, VASP relaxed 17 defect structures with PBEsol, and then, with r²SCAN+rVV10, the best at each charge that the defect held. A relaxation stops, often at its first step in the second functional, once it is predicted to gain under 4 meV more in the first or 8 meV in the second, and that gain is counted. One that runs out of steps may have up to 50 meV left. The size correction (after Kumagai and Oba) uses a static permittivity of 10.1 to 11.8 by axis. Of two sites it is on the one that is lowest at a charge of 0, by 1.28 eV in PBEsol. Its other charges were started only there, and on another site its levels may differ.", "O₂ is taken as no richer than at 1000 K and 1 bar, and all else is at 0 K.", "An electron that might trap itself beside it wasn't sought. Only the nearest neighbours are listed, so longer bonds may be left out. HSE06 often makes so wide a gap too narrow, by a few tenths of an eV or, in the widest, by over 2 eV, so levels may lie further from one edge or both than is given, and one just inside the true gap may be missed. The edges' error also passes into the formation energies of charged states, and of those with a shallow or localised carrier.", "The remaining notes are on the crystal's structure and ground state.", "The gap in r²SCAN+rVV10 is typically 20 to 30% too narrow, by our tests."], "caution": "Some of these results are doubtful; see the notes after them.", "structure": {"cell": {"a": 6.874, "c": 4.16}, "sites": [["Ba", "2a", 0, 0, 0], ["S", "2c", 0, 0.5, 0.2069], ["S", "4e", 0.1797, 0.6797, 0.4775]], "relaxed_in": "r²SCAN+rVV10", "starting_structure": "a calculated one from the Materials Project"}, "values": {"host_band_gap_eV": 2.47, "stable_charges": [1, 0], "further_charges_may_be_stable": true, "transition_levels": [{"charges": "+1/0", "above_valence_band_eV": 0.56, "below_conduction_band_eV": 1.91, "kind": "hole localised at the defect"}], "formation_energy_with_fermi_level_at_valence_band_top_eV": {"+1": 0.75, "0": 1.31}, "formation_energy_with_fermi_level_in_mid_gap_eV": 1.31, "growth_for_these_energies": {"favours_the_defect": "most", "chemical_potentials_from_elements_at_0_K_eV": {"O": -2.55, "S": -0.19}, "in_equilibrium_with": ["solid BaS from the Materials Project", "solid BaSO₄ from the Materials Project"]}, "unpaired_electrons": {"+1": 1, "0": 0}, "capture_of_a_carrier": {"charge_before": 1, "captures": "electron", "zero_phonon_line_eV": 1.91, "relaxation_energy_eV": 0.52, "mean_phonon_energy_meV": 52, "huang_rhys_factor": 9.9, "classical_barrier_to_nonradiative_capture_eV": 0.93, "emission_peak_if_radiative_eV": 1.39, "emission_width_at_300_K_eV": 0.44}}, "ground_state": {"method": "r²SCAN+rVV10", "program": "our DFT code", "energy_above_hull_meV_per_atom": 0, "magnetic_order": "none"}, "notes_on_the_results": {"notes": ["Aligned by the mean electrostatic potential, HSE06's valence-band top lies 0.44 eV below r²SCAN+rVV10's, and its conduction-band bottom 0.30 eV above r²SCAN+rVV10's, whose gap is 1.73 eV with the supercell's settings. Unless it is said below, a deep level stays put while those edges move, so its depth changes by that edge's shift.", "At the level (+1/0) the hole is localised on and around one S (one with 1 O and 1 S neighbours). Its energy is taken from the orbital that it empties, in the distorted cell with that orbital filled, since r²SCAN would spread it out, and moves with the valence-band top from r²SCAN to HSE06.", "At a charge of 0, it has 1 S at 1.61 Å, where S had 1 S at 2.08 Å, and lies 0.5 Å off the site. At a charge of −2, it has 3 Ba at 2.47 to 2.54 Å, where S had 1 S at 2.08 Å (of which 1 S is now 3.23 Å away), and lies 0.9 Å off the site, and 2 Ba atoms have moved 0.8 to 0.9 Å towards the defect's site. At a charge of +1 the defect has the localised hole. 38% of its orbital is on one S, with 27% on one O and 20% on another S nearby. The first S's bond to O, of 1.61 Å, shortens by 0.07 Å, and its bond to S, of 2.09 Å, shortens by 0.09 Å. Farther out, three Ba at 3.31 to 3.55 Å move most, by 0.13 to 0.17 Å outwards.", "At a charge of +1 the defect can capture an electron from the conduction-band bottom, which frees 1.91 eV. The atoms then move, by 3.8 amu^½ Å in mass-weighted distance, and give 0.52 eV to phonons, so the emission peaks at 1.39 eV. Of that relaxation, 0.16 eV is the correction for the cell's size, mostly for the ions' polarisation beyond it. The motion and its forces are only those within the cell. By the forces that set off that motion, the phonons' mean energy is 52 meV, and so the Huang–Rhys factor is 9.9. That makes the band 0.39 eV wide at half its height in the cold, and 0.44 eV at 300 K. The two states' parabolas cross 0.93 eV up, which is the classical barrier to capture without light. Any error in HSE06's gap passes into these energies. Stiff modes rule the phonons' mean energy, so the Huang–Rhys factor is a lower bound. The electron is taken from its band's edge, though by this method it first traps itself in this crystal, by 0.35 eV, which would lower the zero-phonon line by as much. In our tests in GaN, this method's emission peaks were 0.15 to 0.9 eV too low.", "At a charge of −2, but for the move of the conduction-band bottom to HSE06's, electrons are bound hardly more deeply than in the perfect crystal, if at all, and may lie on the host. So that charge isn't counted. Whether a charge more negative than 0 is stable isn't known, since that turns on an energy that this method can't give.", "These numbers aren't settled, and are only for information. With the Fermi level at the valence-band top, the formation energy came out at 3.67 eV at a charge of −1 and 5.84 eV at −2. Counted from the valence-band top, the runs put the level (0/−2) at 2.27 eV.", "The remaining notes are on the crystal's structure and ground state.", "Learned potentials relaxed some other structures of this formula and put them higher, and DFT didn't calculate them, so one may still be lower."]}, "run_times": {"this_property": ["Our DFT code, r²SCAN single point, 2 runs (8 atoms): 5 s (48 k-points) and 9 s (192 k-points) on 4 vCPUs (AMD EPYC).", "Our DFT code, r²SCAN single point with band energies, 4 runs (8 atoms): from 6 s (48 k-points, bands at 5 k-points) to 11 s (48 k-points, bands at 54 k-points) on 4 vCPUs (AMD EPYC), summing to 32 s.", "Our DFT code, HSE06 single point with band energies (8 atoms, 54 k-points, bands at 1 k-point): 25 s on 16 vCPUs (AMD EPYC).", "Our DFT code, r²SCAN DFPT Γ-point phonons, permittivity and Born charges with their ground state (8 atoms, 72 k-points, further k-points of its own for the field's response): 16 s on 16 vCPUs (AMD EPYC).", "pydefect, finite-size charge corrections, 31 runs: 2 to 8 s each on 4 vCPUs, summing to 1.9 min.", "Its runs, timed or not, include those on the perfect crystal, and any on an element, but not those behind its hull of competing phases."]}}